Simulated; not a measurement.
{"step": "Al(N(CH3)2)(Me-amd)* → Al(N(CH3)2)* + Me-amd*", "abbreviations": {"Me-amd": "N,N'-dimethylacetamidinate, C4H9N2"}, "face": "RuAl(100)", "about": "Part of a network of reactions for the thermal atomic layer deposition of RuAl on itself. The slab was cut from the crystal at rev-vdW-DF2's lattice (a = 2.993 Å), and is 8.8 Å thick, with its lowest 57% of atoms held and Al outermost. In rev-vdW-DF2 it had the lowest surface energy of 8 endings of 5 low-index faces that aren't polar, each in its smallest cell, at chemical potentials midway between those of the film's equilibria with its two neighbouring solids. In rev-vdW-DF2's tests of this slab with Cl, CO and an adatom, a finer k-mesh than the energies' moved an energy of adsorption by up to 0.02 eV (0.9%), a wider cell (where the site was the same) by 0.02 eV (0.9%), and more held layers by 0.02 eV (1.2%), where the percentages are of those energies' mean size.", "method": "Plane-wave PAW DFT in our DFT code. rev-vdW-DF2 made the structures and vibrations, from starts that learned potentials proposed, and r²SCAN+rVV10, optB88-vdW and RPBE are single points on those structures. optB88-vdW is close kin to rev-vdW-DF2, so their agreement shows little, and RPBE has no dispersion, so it binds large fragments too weakly. A star marks what is adsorbed. Each fragment is alone in its cell on a clean face, where a film that grows is crowded and rough. Energies are electronic, with no zero-point energy unless they say so. The slab is Al72Ru54, with its lowest 72 atoms held, in a cell of 1.61 nm² by 27.5 Å, with a dipole correction. Its k-mesh is 2×2 shifted for structures and 3×3 for energies, which are extrapolated from a Gaussian smearing of 0.2 eV. Each energy had a search for lower electronic states. rev-vdW-DF2's also tested for a magnet, and the other methods have spin only where it found one. Wavenumbers are with the slab held still, so by the reduced mass the stretch of a bond to one of its atoms is too low, by up to about half where that atom is much the lighter. Reactants and products are each at their lowest found, and apart, from runs that aren't among those timed here. Atoms count as bonded within 1.22 times the sum of their covalent radii plus 0.1 Å, and hollows of different stacking aren't told apart.", "search": "The learned potential PET-MAD began 32 scans, and refined the lowest, which it also tried at 24 other places. Another learned potential climbed from 32 copies of the lowest tops. DFT tried 2 of the lowest paths, and a lower one may exist. Moves between sites and conformers are taken to be faster than the step. One calculator jumped between all these structures, which is the likely cause of any warning on its trajectory's energy.", "known_errors": ["Against 15 barriers of small molecules on Ru, Rh, Ir and NiAl, derived from measurements (three are those of functionals that match molecular beams, one of them RPBE), the mean absolute error was 0.41 eV (46% of the mean size) in rev-vdW-DF2, 0.50 (55%) in r²SCAN+rVV10, 0.35 (39%) in optB88-vdW and 0.16 (18%) in RPBE. On average rev-vdW-DF2 put the 7 from the gas 0.56 eV (77%) too low, the 5 splittings on the surface 0.29 eV (31%) too low and the 3 recombinations 0.28 eV (22%) too high. In rev-vdW-DF2, 29 differences between them of over 0.2 eV (0.87 on average) were 58% off, and 86% had the right sign. So rev-vdW-DF2 missed our pass mark (0.2 eV and 25%, with differences under 50% off and 85% right in sign). RPBE met it. Trends between faces are barely tested. No measured case had a halogen, a precursor or a large ligand, or was on Mo or a silicide.", "In all 26 whole reactions that were checked against tabulated enthalpies (of metal halides, carbonyls and RuO₄), all four methods put the way from the gaseous precursor to the film too far uphill, by a mean 1.6 to 1.9 eV a molecule (47% to 57% of the mean size). Their spread doesn't show this error, and how it's shared among the steps is unknown.", "A random 162 steps were searched again on PET-MAD alone, about three times as hard and from another seed. In rev-vdW-DF2 its top was over 0.1 eV lower (about 14% of a typical barrier) in 24, and that much higher in 11. Only 10 of the lower ones were converged saddles that lead to the products, and those were at most 0.5 eV lower.", "As a test of the program alone, VASP made r²SCAN+rVV10 single points on the same structures for 1099 steps of smaller fragments without spin. Its barriers differed from our DFT code's by a mean 0.004 eV (0.6% of their mean size), and by at most 0.03."], "outcome": "The top is a saddle that was converged on DFT's forces, with a negative curvature along its mode. DFT relaxations from its two sides gave the structures before and after it. Those could stop at 0.05 eV/Å, so either may be a shelf and no true minimum.", "top_above_the_reactants_eV": {"rev-vdW-DF2": 0.36, "r²SCAN+rVV10": 0.64, "optB88-vdW": 0.32, "RPBE": 0.31, "range": "0.33 eV, 81% of their mean size (0.32 eV without RPBE)"}, "reaction_energy_eV": {"rev-vdW-DF2": -0.18, "r²SCAN+rVV10": 0.04, "optB88-vdW": -0.17, "RPBE": -0.6, "range": "0.64 eV, 259% of their mean size (0.22 eV without RPBE)", "signs": "differ"}, "rates": {"about": "By transition-state theory, at kT/h over the highest in free energy of the top and the two sides, with no tunnelling, diffusion or count of equivalent paths. Where two fragments meet, a constant is per site, and is to be multiplied by both coverages. The adsorbate's atoms vibrate harmonically on a rigid slab, with imaginary modes and those under 50 cm⁻¹ raised to that, which understates the entropy of what is loosely bound.", "°C": [200, 300, 400], "forward": {"rev-vdW-DF2_zero_point_change_to_the_top_eV": 0.03, "rev-vdW-DF2_prefactor_over_the_top_at_300_°C_per_s": "3.4e+13", "log10_rate_constant_per_s": {"rev-vdW-DF2": [9.4, 10.2, 10.7], "r²SCAN+rVV10": [6.3, 7.6, 8.5], "optB88-vdW": [9.8, 10.5, 11.0], "RPBE": [9.9, 10.6, 11.1], "range": [3.6, 3.0, 2.6], "range_without_RPBE": [3.5, 2.9, 2.5]}}, "backward": {"rev-vdW-DF2_zero_point_change_to_the_top_eV": 0.0, "rev-vdW-DF2_prefactor_over_the_top_at_300_°C_per_s": "7.8e+11", "log10_rate_constant_per_s": {"rev-vdW-DF2": [6.2, 7.2, 7.9], "r²SCAN+rVV10": [5.5, 6.6, 7.4], "optB88-vdW": [6.7, 7.6, 8.3], "RPBE": [2.4, 4.0, 5.2], "range": [4.3, 3.6, 3.1], "range_without_RPBE": [1.2, 1.0, 0.9]}}}, "in_rev-vdW-DF2": {"apart": {"Al(N(CH3)2)(Me-amd)*": "Al to 4 Al and 1 Ru; N to 1 Al (×2); C to 1 Al", "Al(N(CH3)2)*": "Al to 4 Al; N to 1 Al", "Me-amd*": "N to 1 Al (×2)"}, "along_the_path": {"before": {"eV_against_the_top_on_the_structures_mesh": -0.3, "parting_Al1–N15_Å": 1.97, "bonded": "Al to 4 Al and 1 Ru; N to 1 Al (×3)"}, "top": {"eV_against_the_top_on_the_structures_mesh": 0.0, "parting_Al1–N15_Å": 3.47, "bonded": "Al to 2 Al; N to 1 Al (×3)"}, "after": {"eV_against_the_top_on_the_structures_mesh": -0.41, "parting_Al1–N15_Å": 4.98, "bonded": "Al to 4 Al; N to 1 Al (×3)"}}, "at_the_top": {"bonds_to_the_slab_Å": {"Al1–Al(s)": [2.62, 2.99], "N6–Al(s)": [2.05], "N15–Al(s)": [1.97], "N21–Al(s)": [2.0]}, "own_bonds_Å": {"Al1–N6": 2.0, "C2–N6": 1.47, "N6–C7": 1.47, "C11–N15": 1.47, "N15–C16": 1.34, "C16–C17": 1.51, "C16–N21": 1.35, "N21–C22": 1.47}, "bader_charge_e": -1.59, "bader_charges_e": {"Al1": 0.43, "C2": 0.29, "N6": -1.51, "C7": 0.28, "C11": 0.32, "N15": -1.35, "C16": 0.99, "C17": 0.01, "N21": -1.33, "C22": 0.32}, "work_function_eV": {"clean": 3.39, "with_it": 2.92}, "largest_move_of_a_slab_atom_Å": 0.24, "wavenumbers_cm-1": "53i 62 83 101 102 107 113 153 163 177 195 208 213 227 238 241 247 260 277 299 317 363 439 447 485 521 559 619 815 894 966 1000 1021 1024 1064 1075 1085 1096 1102 1126 1131 1138 1197 1344 1366 1368 1371 1398 1407 1409 1412 1424 1429 1434 1435 1440 1444 1448 1465 1499 2849 2858 2888 2890 2901 2907 2925 2944 2948 2952 2977 2978 3021 3066 3084", "structure_Å": "Al1 0.00 0.00 2.42; C2 2.51 1.38 3.04; H3 2.29 1.26 4.11; H4 3.16 2.27 2.92; H5 3.07 0.50 2.69; N6 1.28 1.52 2.25; C7 0.60 2.73 2.74; H8 -0.41 2.84 2.29; H9 0.44 2.67 3.84; H10 1.19 3.64 2.52; C11 0.92 -3.66 2.92; H12 1.25 -4.69 3.11; H13 -0.02 -3.71 2.36; H14 0.69 -3.17 3.88; N15 1.89 -2.90 2.12; C16 2.95 -2.38 2.75; C17 3.25 -2.78 4.18; H18 4.33 -2.89 4.33; H19 2.89 -2.01 4.89; H20 2.77 -3.73 4.44; N21 3.78 -1.52 2.13; C22 4.93 -1.03 2.90; H23 4.65 -0.63 3.89; H24 5.41 -0.21 2.33; H25 5.71 -1.80 3.05; Al(s) 1.55 1.31 0.22; Al(s) -0.56 -0.92 0.03; Al(s) 1.61 -2.96 0.17; Al(s) 3.69 -0.98 0.21"}}, "notes": ["Whatever has over nine atoms other than H is in a wider cell than the rest. Each energy is taken against its own cell's clean slab."], "run_times": ["a search for a fragment's poses with the learned potential PET-MAD (151 atoms): 1,007 s on 16 vCPUs (AMD EPYC).", "a search for a step's saddles with the learned potential PET-MAD (151 atoms): 1,740 s on 16 vCPUs (Intel Xeon).", "rev-vdW-DF2 search for a saddle and its ends in our DFT code, with the learned potential PET-MAD choosing the steps (151 atoms): 1,303 s on 16 vCPUs (AMD EPYC).", "rev-vdW-DF2 relaxation of a slab in our DFT code (126 atoms): 84 s on 16 vCPUs (AMD EPYC).", "rev-vdW-DF2 single point on a slab in our DFT code, with a search for lower electronic states, 3 runs (126 to 151 atoms): 52 to 615 s each on 16 vCPUs (AMD EPYC, Intel Xeon).", "r²SCAN+rVV10 single point on a slab in our DFT code, with a search for lower electronic states, 2 runs (126 to 151 atoms): 218 to 325 s each on 16 vCPUs (AMD EPYC).", "optB88-vdW single point on a slab in our DFT code, with a search for lower electronic states, 2 runs (126 to 151 atoms): 91 to 182 s each on 16 vCPUs (AMD EPYC, Intel Xeon).", "RPBE single point on a slab in our DFT code, with a search for lower electronic states, 2 runs (126 to 151 atoms): 63 to 228 s each on 16 vCPUs (AMD EPYC, Intel Xeon).", "searches for saddles and their ends with a learned potential, and not DFT (151 atoms): 37 s on one shared H100.", "rev-vdW-DF2 force constants of an adsorbate by finite differences in our DFT code, 5 runs (151 atoms): 756 to 3,644 s each on 16 vCPUs (AMD EPYC, Intel Xeon)."]}